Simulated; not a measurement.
{"formula": "Li2PaSnSe4", "space_group": "P2/m", "property": "Mössbauer parameters", "of": {"nucleus": "119Sn"}, "method": {"name": "r²SCAN", "program": "dft", "known_error": "In our tests its isomer shifts missed 27 measured ones by 0.12 mm/s on average, and its splittings were typically a quarter off, and too large for tin(II)."}, "notes": ["The parameters are for atoms at rest. Velocities are for the γ ray of 23.87 keV. The splitting has the sign of eQVzz, for the excited level's tabulated quadrupole moment Q of −132 mb (Stone, IAEA, INDC(NDS)-0833, 2021).", "The hyperfine field rests on the calculated magnetic order, leaves out its orbital and dipolar parts, and isn't given as a value. At Sb in Pd₂MnSb it was 15% too large (Phys. Rev. C 13, OSTI 7362589).", "The isomer shift is against CaSnO₃ or SnO₂, from the density at the nucleus by a straight line that is fitted to the measured shifts of 27 sites. How well it ranks similar crystals hasn't been tested.", "Spin–orbit coupling is left out, which can move the gradients at and beside Pa and Sn. In our tests it moved some heavy elements' by next to nothing, and Bi's in Bi₂Se₃ by over half.", "The gradients are those of the magnetic state, whose order, uneven filling of the orbitals or slight distortion can give a site a gradient or an asymmetry that the structure's symmetry forbids.", "The remaining notes are on the crystal's structure and ground state.", "A partly filled 5f shell has several states in r²SCAN, and a calculation can end in one that is up to 0.1 eV per atom above the lowest, with another gap and another ranking of the magnetic orders.", "r²SCAN puts the filled 5f levels of protactinium too high and the empty ones too low, so the real gap may be much wider than r²SCAN's.", "r²SCAN can choose the wrong magnetic order, or give one to a crystal that really has none."], "caution": "The crystal's structure or ground state is in some doubt; see the notes after the results.", "structure": {"cell": {"a": 6.854, "b": 4.173, "c": 7.344, "beta": 110.21}, "sites": [["Li", "1a", 0, 0, 0], ["Li", "1f", 0, 0.5, 0.5], ["Pa", "1e", 0.5, 0.5, 0], ["Sn", "1g", 0.5, 0, 0.5], ["Se", "2m", 0.2454, 0, 0.7564], ["Se", "2n", 0.246, 0.5, 0.2327]], "relaxed_in": "r²SCAN", "starting_structure": "a calculated one from the Alexandria database"}, "values": {"sites": {"Sn": {"isomer_shift_mm_per_s": 3.95, "quadrupole_splitting_mm_per_s": -0.22, "Vzz_1e21_V_per_m2": 2.57, "asymmetry": 0.31, "Vzz_axis": "towards a neighbouring Se", "contact_hyperfine_field_T": null}}}, "ground_state": {"method": "r²SCAN", "program": "dft", "energy_above_hull_meV_per_atom": null, "magnetic_order": "antiferromagnetic"}, "notes_on_the_results": {"notes": ["At Sn the calculation gives a contact hyperfine field of zero.", "By Löwdin's projections, Sn's valence shell holds 1.92 s and 1.66 p electrons, of which the p orbital along the axis of Vzz holds 0.54 electrons, and the two across it 0.56 each on average. These counts move charge from anions to cations, so they compare only between sites with like neighbours, and to about 0.03 electron. In our tests an imbalance of under 0.2 electron followed the gradient poorly. In a few test crystals an s electron was worth about +3.6 mm/s of shift, and a p electron −0.4.", "The remaining notes are on the crystal's structure and ground state.", "The ground state's moments on protactinium are the spins alone, without the orbital moments that spin–orbit coupling brings. The real moments on protactinium, and their order, may be quite different, or they may vanish.", "The f electrons can settle in several states here, and a plain start needn't reach the lowest. So after a first relaxation and search of the magnetic orders, the DFT code searched for it, on coarse settings and with no symmetry imposed. The r²SCAN structure and order were then found again, starting from that search's orbitals. A lower state may still exist, as in a larger cell. The crystal isn't compared with competing phases, since their orbitals weren't searched in that way. The ground state wasn't run with spin–orbit coupling, since such a run can't be started from chosen orbitals here."]}, "run_times": {"this_property": ["r²SCAN single point with electric field gradients (16 atoms, 120 k-points, spin-polarised): 11 min on 4 vCPUs (Intel Xeon).", "r²SCAN single point (16 atoms, 120 k-points, spin-polarised): 26 min on 4 vCPUs (Intel Xeon).", "Together these used 2.5 vCPU-hours."]}}